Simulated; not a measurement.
{"formula": "Ti6NbZn", "space_group": "P4/mmm", "property": "a calculation that gave no result", "of": {"calculation": "the spins' linear response", "settings": {"transition": "Néel", "functional": "r2SCAN"}}, "method": {"name": "the spins' linear response, for the crystal as relaxed in r²SCAN", "program": "dft"}, "notes": ["The remaining notes are on the crystal's structure and ground state.", "r²SCAN can give a metal moments that are too large, or that the real one lacks, and can choose the wrong order."], "structure": {"cell": {"a": 4.043, "c": 8.297}, "sites": [["Ti", "1a", 0, 0, 0], ["Ti", "1b", 0, 0, 0.5], ["Ti", "4i", 0, 0.5, 0.254], ["Nb", "1c", 0.5, 0.5, 0], ["Zn", "1d", 0.5, 0.5, 0.5]], "relaxed_in": "r²SCAN", "starting_structure": "a calculated one from the Alexandria database"}, "ground_state": {"method": "r²SCAN", "program": "dft", "energy_above_hull_meV_per_atom": 69, "magnetic_order": "antiferromagnetic"}, "notes_on_the_results": {"notes": ["The calculation in r²SCAN gave no ordering temperature. The response couldn't be completed, as happens where a moment dies on the finer mesh or the state is unstable, so there are no values."]}, "run_times": {"this_calculation": ["r²SCAN single point (16 atoms, 64 k-points, spin-polarised, light settings): 12 s on 4 vCPUs (AMD EPYC).", "r²SCAN single point with exchange couplings, stopped by an error (16 atoms, 432 k-points, spin-polarised): 67 min on 16 vCPUs (Intel Xeon).", "Together these used 18 vCPU-hours."]}}